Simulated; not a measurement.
{"formula": "Bi2MnScO6", "space_group": "C2/c", "property": "relaxed structure and formation energy", "method": {"name": "r²SCAN+U (U = 1.7 eV on Mn)", "program": "dft", "known_error": "On oxides and halides with a U in our tests, it missed measured formation enthalpies by 0.03 eV per atom and volumes by 1% on average. Its competing phases and elements may have used any of our builds. Put on one zero, their energies agreed within 0.13 meV per atom in nine of ten, but about one magnetic run in fifty ended in another state."}, "notes": ["A learned potential took the relaxation's first steps, and DFT finished it. No distortion of lower symmetry was looked for, except any that an order of spins or orbitals brings, so the crystal may be unstable against one.", "The values with spin–orbit coupling rest on a further run, with no atom moved and the spins started along c. All the others leave it out. In our tests on four compounds of Pb, formation energies lay 0.12 eV per atom below measured enthalpies on average without the coupling, and 0.03 below with it.", "The hull is built from a list of measured and predicted phases of these elements, in the same method. Most of those were relaxed by a learned potential and then loosely by DFT, which in a few left the potential's cell as it was.", "The energies of the metals with a U, and of O₂, F₂ and Cl₂, each have a shift that is fitted to measured formation enthalpies.", "A label such as O1 counts that element's sites, in the structure's order.", "Our list of phases has no other structure of this formula, so none was compared.", "The relaxed crystal is itself among the listed phases, one from the Materials Project.", "Its gap is called direct or indirect in the zone of the magnetic cell, which is twice as large as the crystal's primitive cell and folds its bands.", "In our tests on oxides, the gap in r²SCAN with a U missed measured ones by 0.5 eV on average, and was about as often too wide as too narrow.", "r²SCAN+U can choose the wrong magnetic order, or give one to a crystal that really has none."], "caution": "Some of these results are doubtful; see the notes after them.", "structure": {"cell": {"a": 9.613, "b": 5.8, "c": 9.829, "beta": 107.38}, "sites": [["Bi", "8f", 0.1349, 0.213, 0.6241], ["Mn", "4c", 0.25, 0.25, 0], ["Sc", "4e", 0, 0.2213, 0.25], ["O", "8f", 0.094, 0.1651, 0.0846], ["O", "8f", 0.1516, 0.065, 0.8379], ["O", "8f", 0.1565, 0.4241, 0.3792]], "relaxed_in": "r²SCAN+U (U = 1.7 eV on Mn)", "before_relaxation": {"source": "a calculated one from the Materials Project", "space_group": "C2/c", "cell": {"a": 9.72, "b": 5.862, "c": 9.916, "beta": 107.71}, "sites": [["Bi", "8f", 0.1353, 0.2131, 0.6222], ["Mn", "4c", 0.25, 0.25, 0], ["Sc", "4e", 0, 0.2216, 0.25], ["O", "8f", 0.0919, 0.1679, 0.0831], ["O", "8f", 0.1531, 0.0611, 0.8371], ["O", "8f", 0.1546, 0.4269, 0.3802]]}}, "values": {"formation_energy_eV_per_atom": -2.153, "energy_above_hull_meV_per_atom": 33, "band_gap_eV": 1.91, "gap_is_direct": false, "least_direct_gap_eV": 1.95, "density_g_per_cm3": 7.8, "volume_Å3_per_atom": 13.08, "magnetic_order": "antiferromagnetic", "kind_of_order_is_decided_in_this_method": false, "net_moment_μB_per_formula_unit": 0.0, "formation_energy_with_spin_orbit_eV_per_atom": -2.064, "band_gap_with_spin_orbit_eV": 1.88, "dimensions_of_bonding": 3, "is_polar": false, "nearest_neighbours_Å": {"Mn–O": 1.92, "Sc–O": 2.03, "Bi–O": 2.17}, "neighbours": {"Bi": "7 O (3 at 2.17 to 2.24 and 4 at 2.54 to 3.01 Å) [3 more O at 3.23 to 3.32 Å]", "Mn": "6 O (2 at 1.92, 2 at 1.98 and 2 at 2.27 Å) [MnO₆ octahedron, uneven bonds, angles 79 to 101°]", "Sc": "6 O (2 at 2.03, 2 at 2.11 and 2 at 2.21 Å) [ScO₆ octahedron, angles 78 to 109°]", "O1": "1 Mn at 1.98 Å, 1 Sc at 2.11 Å and 2 Bi at 2.24 and 2.54 Å", "O2": "1 Mn at 1.92 Å, 1 Sc at 2.21 Å and 3 Bi (1 at 2.23, 1 at 2.84 and 1 at 3.01 Å)", "O3": "1 Sc at 2.03 Å, 2 Bi at 2.17 and 2.76 Å and 1 Mn at 2.27 Å"}, "shortest_distances_of_other_pairs_Å": {"Bi–Sc": 3.24, "Bi–Mn": 3.28, "Bi–Bi": 3.78, "Mn–Sc": 3.92}, "lowest_mixture_of_other_formulas": [{"formula": "Bi2O3", "space_group": "P2_1/c", "share_of_atoms": 0.5, "formation_energy_eV_per_atom": -1.373, "structure_is_from": "the Materials Project"}, {"formula": "MnScO3", "space_group": "P6_3cm", "share_of_atoms": 0.5, "formation_energy_eV_per_atom": -2.998, "structure_is_from": "the Materials Project"}], "energy_above_that_mixture_meV_per_atom": 33}, "notes_on_the_results": {"notes": ["Through its 7 O, Bi shares a face with 1 Sc, edges with 3 Bi, 3 Mn and 2 Sc, and corners with 4 Bi and 1 Mn. Through its 6 O, Mn shares edges with 6 Bi, and corners with 2 Bi and 6 Sc. Through its 6 O, Sc shares faces with 2 Bi, edges with 4 Bi, and corners with 6 Mn.", "The formation energy is relative to rhombohedral Bi, Mn's fitted energy, hcp Sc (ferromagnetic in r²SCAN, unlike the real metal; the moments lower that metal by about 40 meV per Sc atom) and O₂'s fitted energy.", "The magnetic order is undecided, since the lowest states are too close to rank with confidence.", "The gap depends on the order: in r²SCAN+U and on the same k-points, another state, with a net moment of 4.0 μB per formula unit, has a gap that is 0.12 eV narrower.", "Occupations of the d shells' natural orbitals, out of 1 for each spin, with U = 1.7 eV on Mn: Mn, majority 1.00 × 2, 0.99, 0.98, 0.45 and minority 0.25, 0.14, 0.09, 0.07, 0.05.", "The electrons with a U may settle in several states, and this is the lowest that a search found in this cell."]}, "run_times": {"relaxation_and_ground_state": ["The learned potential PET-OMat, first guess at the structure, which DFT may not use (20 atoms): 8 s on 4 vCPUs (Intel Xeon).", "r²SCAN+U single point, 4 runs (spin-polarised): from 15 s (20 atoms, 32 k-points) to 24 s (40 atoms, 12 k-points, light settings) on 4 vCPUs, summing to 76 s.", "r²SCAN+U single point (20 atoms, 192 k-points, spin-polarised): 4 s on one H100 GPU.", "r²SCAN+U search for the lowest filling of the orbitals, 2 runs (spin-polarised, light settings): 11 s (20 atoms, 15 k-points) and 35 s (40 atoms, 8 k-points) on 4 vCPUs.", "r²SCAN+U relaxation (20 atoms, 32 k-points, spin-polarised, 8 steps): 31 s on 4 vCPUs (AMD EPYC 9R45).", "r²SCAN+U single point, 9 runs (spin-polarised): from 9 s (20 atoms, 32 k-points, light settings) to 73 s (40 atoms, 96 k-points) on 16 vCPUs (AMD EPYC), summing to 3.6 min.", "r²SCAN+U single point (20 atoms, 32 k-points, spin-polarised, light settings): 10 s on 4 vCPUs (AMD EPYC).", "r²SCAN+U single point with band energies, 4 runs (40 atoms, spin-polarised): from 34 s (12 k-points, bands at 14 k-points) to 2.5 min (96 k-points, bands at 108 k-points) on 16 vCPUs (AMD EPYC), summing to 6.8 min.", "r²SCAN+U+SOC single point with band energies (40 atoms, 12 k-points, bands at 14 k-points): 7.6 min on 16 vCPUs (AMD EPYC).", "Together these used 5.0 vCPU-hours and 4 s of an H100."]}}